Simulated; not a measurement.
{"molecule": "VI4", "what": "The cross section and rate for the ionisation of vanadium tetraiodide by electrons, with its polarisability, in the gas", "formula": "I4V", "about": "Each species is calculated as one molecule in vacuum, in its lowest form found. Molecules are chosen to fill series, and some have never been made.", "series": ["The ions of MI4, in the gas", "The ions of VX4, in the gas", "The ions of VCl₄₋ₙIₙ, in the gas", "The ions of VIₙ, in the gas"], "method": {"structure": "The lowest form found of the neutral, a doublet, from starts that the learned potential OrbMol-v2 proposed. It was relaxed in ωB97X-D3(BJ), in PySCF.", "cross_section": "The binary-encounter-Bethe (BEB) model of Kim and Rudd (Phys. Rev. A 50, 3954), a formula with no fitted constant, on the binding and kinetic energies of Hartree–Fock orbitals from PySCF 2.15.1. Those are in def2-TZVP. The level with the largest share (58%) of the orbital that ωB97X-D3(BJ)'s ion lacks is moved to ωB97M-V's vertical ionisation energy, as is any that lies above that, and the others keep Hartree–Fock's energies, which are often too deep. The rates depend strongly on those levels, so they're rougher than the peak. It's the total over all the ions that a collision gives, but leaves out excitation followed by autoionisation. Orbitals of like energies are listed together. Atoms beyond Ne have that basis uncontracted, and SBKJC core potentials, after Huo and Kim (Chem. Phys. Lett. 319, 576). Ionisation from those cores is left out.", "on_G₀W₀'s_levels": "The same sum, on ωB97X-D3(BJ)'s orbitals in that basis, with their binding energies from PySCF's G₀W₀ (density-fitted, by analytic continuation), and with no level moved. Each estimates a band of the photoelectron spectrum, without spin–orbit coupling, though beyond about 20 eV a real band often breaks up into satellites. Levels that DFT puts deeper than 40 eV only keep DFT's energies, and are marked so. A level's make-up is Löwdin's, in the free atoms' orbitals. Each spin has levels of its own, which only roughly stand for the ion's multiplets.", "dipole_and_polarisability": "ωB97M-V without its VV10 term, in PySCF, with all electrons in x2c-TZVPPall and diffuse functions. The polarisability is the electronic part alone, from the dipole in small static fields."}, "checks_against_measurements": ["On 1 measured peak cross section of a transition metal's compound, BEB on Hartree–Fock's levels is off by 0.30 Å² (2.0%), but that is too few to judge. BEB on G₀W₀'s levels is off by 9.7%.", "The rates, and the cross sections away from the peak, aren't checked.", "On 23 measured first photoelectron bands of transition metals' compounds (mostly closed shells), G₀W₀ is off by a mean of 0.25 eV (2.6%) and at most 0.7 eV, which passes the limit of 5% that was set beforehand. Their deeper levels aren't checked.", "On 16 measured polarisabilities (of hydrides, halides, three metallocenes and OsO4), ωB97M-V is off by a mean of 0.31 Å³ (3.6%), which passes the limit of 6% that was set beforehand, as do its trends. It had no case like this one, so this counts as unchecked."], "doubts": ["Some of these results are doubtful; see the notes after them."], "vertical_ionisation_energy_eV": {"ωB97M-V": 8.58, "PBE0-D3(BJ)": 8.18, "r²SCAN-D4": 7.69, "B2GP-PLYP-D3(BJ)": 6.56, "CCSD(T)": 7.62}, "Hartree–Fock_orbitals_[binding_eV,kinetic_eV,electrons]": [[9.8, 15.6, 2], [10.1, 14.2, 2], [10.2, 14.3, 2], [10.5, 23.9, 1], [11.3, 13.1, 1], [11.5, 14.9, 3], [11.5, 17.3, 2], [11.5, 28.4, 1], [11.6, 12.9, 2], [11.8, 14.5, 1], [12.4, 18.4, 3], [12.7, 14.2, 1], [13.5, 65.0, 2], [13.6, 14.0, 1], [17.6, 125.8, 1, "moved to the ionisation energy"], [24.2, 12.0, 1], [24.2, 13.4, 2], [24.8, 9.9, 1], [24.9, 11.8, 3], [25.5, 10.0, 1], [56.3, 74.7, 2], [57.5, 75.1, 1], [61.8, 75.3, 3], [90.0, 41.2, 1], [94.1, 41.3, 1]], "BEB_cross_section_Å²": {"10 eV": 0.0943, "12 eV": 1.7, "15 eV": 6.22, "20 eV": 12.3, "30 eV": 18.9, "50 eV": 22.7, "70 eV": 22.6, "100 eV": 20.9, "200 eV": 15.5, "500 eV": 8.66, "1000 eV": 5.15}, "its_peak": {"eV": 57, "Å²": 22.8}, "BEB_rate_coefficient_for_Maxwellian_electrons_m³_per_s": {"kT = 2 eV": {"value": 9.6e-16, "with_the_methods'_highest_and_lowest_ionisation_energies": [9.6e-16, 1.1e-15]}, "kT = 3 eV": {"value": 7.5e-15, "with_the_methods'_highest_and_lowest_ionisation_energies": [7.5e-15, 8e-15]}, "kT = 5 eV": {"value": 4.4e-14, "with_the_methods'_highest_and_lowest_ionisation_energies": [4.4e-14, 4.6e-14]}, "kT = 10 eV": {"value": 2e-13, "with_the_methods'_highest_and_lowest_ionisation_energies": [2e-13, 2e-13]}}, "on_G₀W₀'s_levels": {"G₀W₀_levels_[binding_eV,kinetic_eV,electrons,make-up]": [[8.8, 55.1, 1, "79% I 5p, 20% V 3d"], [9.5, 14.4, 6, "100% I 5p"], [10.7, 17.3, 4, "88% I 5p"], [10.7, 20.2, 1, "84% I 5p"], [10.8, 14.2, 2, "94% I 5p"], [11.0, 21.0, 1, "80% I 5p, 20% V 3d"], [11.1, 25.3, 2, "80% I 5p"], [11.2, 32.5, 3, "76% I 5p, 20% V 3d"], [11.3, 43.8, 2, "63% I 5p, 33% V 3d"], [11.4, 88.7, 1, "78% V 3d, 21% I 5p"], [12.2, 14.3, 2, "80% I 5p"], [21.1, 12.3, 6, "95% I 5s"], [21.5, 10.2, 2, "81% I 5s"], [50.1, 74.1, 2, "99% V 3p", "DFT's"], [51.8, 74.6, 4, "99% V 3p", "DFT's"], [78.9, 40.9, 2, "98% V 3s", "DFT's"]], "BEB_cross_section_Å²": {"10 eV": 0.436, "12 eV": 2.98, "15 eV": 8.13, "20 eV": 14.4, "30 eV": 21.6, "50 eV": 25.4, "70 eV": 25.1, "100 eV": 23.2, "200 eV": 17.1, "500 eV": 9.52, "1000 eV": 5.65}, "its_peak": {"eV": 56, "Å²": 25.6}, "BEB_rate_coefficient_for_Maxwellian_electrons_m³_per_s": {"kT = 2 eV": 1.4e-15, "kT = 3 eV": 1e-14, "kT = 5 eV": 5.5e-14, "kT = 10 eV": 2.3e-13}, "agreement": "Its first level, at 8.80 eV, is 2% above ωB97M-V's vertical ionisation energy without its spin–orbit shift. Its peak is 12% above that on Hartree–Fock's levels, and its rate at kT = 3 eV is 34% above theirs."}, "in_ωB97M-V": {"dipole_moment_D": 0.0, "mean_polarisability_Å³": 28.1}, "atoms_in_ωB97X-D3(BJ)_Å": "V 0.000 0.000 0.000; I 0.486 -2.226 -0.903; I -2.394 0.221 0.476; I 0.693 1.657 -1.667; I 1.219 0.347 2.097", "notes_on_the_results": {"doubts": ["ωB97M-V is 0.96 eV from CCSD(T) for the vertical ionisation energy, so the main value is unsure.", "CCSD(T) is unsure, since its triples move it by 1.09 eV for the vertical ionisation energy.", "The double hybrid lies 1.13 eV outside the other functionals' range for the vertical ionisation energy. Either side may be wrong, as where one determinant describes a species badly."]}, "run_times": ["ωB97X-D3(BJ) relaxations of a neutral species, with its vibrations, and its single points in four functionals and with spin–orbit coupling, and its ions at that structure, its Hartree–Fock orbitals and its dipole in small fields, in PySCF (5 atoms): 1,466 s on 8 vCPUs (AMD EPYC).", "ωB97X-D3(BJ) single points of a neutral and its cation, with the neutral's Hartree–Fock orbitals and G0W0 levels, in PySCF (5 atoms): 539 s on 8 vCPUs (AMD EPYC)."]}